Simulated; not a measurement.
{"formula": "FeBr2", "space_group": "P-3m1", "property": "relaxed structure and ground state", "method": {"name": "optB86b-vdW", "program": "VASP 6.6.1", "in_general": "The crystal is relaxed with density functional theory in VASP, a plane-wave PAW code, using optB86b-vdW, a nonlocal van der Waals functional, with spin. DFT starts from a learned potential's guess (PET-MAD or PET-OMat) where that lies near the starting structure, and from the starting structure too where the guess goes far. A few collinear magnetic orders are tried wherever a moment survives, and the relaxation keeps the starting symmetry unless such an order lowers it. All this is at 0 K, for perfectly ordered crystals, without zero-point energy, spin–orbit coupling or a Hubbard U. VASP gives the energies, forces and stresses, and our own optimiser moves the atoms and the cell, with the stress corrected for the finite cutoff.", "caveats": ["This functional's exchange is a GGA's, which makes a magnetic insulator's gap far too narrow, or closes it. In our test rev-vdW-DF2 gave NiCl₂ 1.0 eV, where HSE06 gave 4.2.", "The ground state's runs didn't search the filling of the open d or f shell, so a state of lower energy, perhaps with a gap, may have been missed."]}, "notes": ["This functional's exchange is a GGA's, which makes a magnetic insulator's gap far too narrow, or closes it. In our test rev-vdW-DF2 gave NiCl₂ 1.0 eV, where HSE06 gave 4.2."], "values": {"volume_Å3_per_atom": 24.08, "density_g_per_cm3": 4.96, "band_gap_eV": 0.0, "magnetic_order": "antiferromagnetic", "net_spin_moment_μB_per_formula_unit": 0.0, "largest_atomic_spin_moment_μB": 3.45}, "structure": {"cell": {"a": 3.671, "c": 6.189}, "sites": [["Fe", "1a", 0, 0, 0], ["Br", "2d", "1/3", "2/3", 0.2436]], "relaxed_in": "optB86b-vdW", "starting_structure": "a measured one from the Crystallography Open Database", "before_relaxation": {"space_group": "P-3m1", "cell": {"a": 3.776, "c": 6.227}, "sites": [["Fe", "1a", 0, 0, 0], ["Br", "2d", "1/3", "2/3", 0.2381]]}}, "measured": ["Measured at an unlisted temperature: a = 3.776 Å and c = 6.227 Å (Zeitschrift für Kristallographie - New Crystal Structures 216, 510, 2001; COD 8101148). The relaxed volume is 6.1% smaller. In the measured cell, the relaxed fractional coordinates put every atom within 0.04 Å of its measured place."], "notes_on_the_results": {"notes": ["Relaxed FeBr₂: space group P-3m1, 3 atoms in the primitive cell, 24.08 Å³ per atom, 4.96 g/cm³", "Neighbours: Fe has 6 Br at 2.60 Å [FeBr₆ octahedron]. Br has 3 Fe at 2.60 Å. The shortest Fe–Fe distance is 3.67 Å.", "The strongest bonds, judged by their lengths, form layers, and the shortest contact between those is Br–Br at 3.82 Å.", "DFT ends in this structure both from the starting structure and from a learned potential's guess.", "Elemental Fe couldn't be calculated in optB86b-vdW, so there is no formation energy.", "Magnetism: antiferromagnetic, with no net moment. Spins are parallel out to 3.67 Å, and opposed in all of the Fe–Fe pairs at 6.19 Å and in none at 6.36 Å. The spins form alternating (001) layers, 6.2 Å apart. The moments within atomic spheres, whose radii are about 0.4 of each atom's shortest bond and so grow with it, are Fe ±3.45, Br ±0.16 μB.", "This is the lowest state found from nine collinear starts. On the structure relaxed from parallel spins, rougher runs with fewer k-points give the states these energies in meV per Fe, by the share of Fe–Fe pairs that are opposed: this order (none at 3.67 Å and all at 6.22 Å), −7.8; none at 3.67 Å and half at 6.22 Å, −3.9; parallel, 0; 1/3 at 3.67 Å and all at 6.22 Å, +38. With each relaxed and with the full k-points, this state lies 8.1 meV per Fe below parallel spins. The list leaves out further states, from +73 up.", "The Fe ions lie on a symmetry axis with their d level partly filled, and no run started from a Jahn–Teller distortion that alternates from ion to ion. So optB86b-vdW could have missed a gap that needs such a distortion, or an order of the orbitals or charges.", "Band gap (optB86b-vdW): none, so it is a metal. The density of states at the Fermi level, averaged over about 0.1 eV, is 0.77 per eV per atom."]}, "run_times": {"this_calculation": ["VASP, optB86b-vdW single point, 16 runs (light settings): from 15 s (3 atoms, 240 k-points) to 4.2 min (12 atoms, 60 k-points, spin-polarised) on 16 vCPUs, summing to 23 min.", "The learned potential PET-OMat, finite-difference Hessian to precondition DFT's relaxation, 8 runs: from 7 s (3 atoms) to 12 s (6 atoms) on 4 vCPUs (Intel Xeon), summing to 74 s.", "VASP, optB86b-vdW relaxation, 8 runs: from 59 s (3 atoms, 196 k-points, 3 steps) to 15 min (3 atoms, 1,944 k-points, spin-polarised, 4 steps) on 16 vCPUs, summing to 39 min.", "VASP, optB86b-vdW single point with band energies (6 atoms, 972 k-points, bands at 127 k-points, spin-polarised): 4.0 min on 16 vCPUs (Intel Xeon).", "Together these used 18 vCPU-hours."]}}